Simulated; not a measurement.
{"series": "Fluorite oxides with 2 Ti on cation sites, in a cell of 32 formula units, as a (111) film at -3% strain", "what_changes": "the host", "about": "These values are gathered from the members' own records, and the series may have further members that aren't given here. A pair of members is compared in the methods that have both. The methods disagree on it if two put it in opposite orders, each by more than any stated margin, and it's otherwise too close to tell if one is within that margin. Signs are counted likewise. A percentage is null where the mean size is within the margin. Agreement between methods doesn't show that they're right.", "quantities": [{"quantity": "the tetragonal (P4₂/nmc) phase's energy over that of the polar phase in the film's named orientation, in meV per formula unit"}, {"quantity": "the best-oriented polar phase's energy over that of the polar phase in the film's named orientation, in meV per formula unit"}, {"quantity": "the polar phase's gap, in eV", "methods_and_checks": ["DFT, from structures that the learned potential PET-MAD proposed. Each semilocal functional has its own relaxations, and any other method is a single point on those of r²SCAN+rVV10. A film is a bulk cell, strained from its own composition's stress-free polar phase. The gap counts a defect's level. The nearest checks against measurements follow. The HSE06 gap, against a film of Hf0.5Zr0.5O2: 6% too high on 1 value (mark 10%). This met our marks."], "members": [{"member": "Hf0.5Zr0.5O2"}, {"member": "HfO2"}, {"member": "ZrO2"}], "agreement": {"margin": 0.03, "all methods": {"on_each_member's_sign": {"agree": 3, "disagree": 0}, "on_each_pair's_order": {"agree": 0, "disagree": 0, "too_close_to_tell": 3}}}}, {"quantity": "the barrier to uniform reversal by the tetragonal structure, in meV per formula unit"}, {"quantity": "the barrier to uniform reversal across the cation planes, in meV per formula unit"}, {"quantity": "the barrier on the lowest free path found, in meV per formula unit"}, {"quantity": "the polarisation that reverses by the tetragonal structure, in μC/cm²", "methods_and_checks": ["DFT, from structures that the learned potential PET-MAD proposed. Each semilocal functional has its own relaxations, and any other method is a single point on those of r²SCAN+rVV10. A film is a bulk cell, strained from its own composition's stress-free polar phase. The nearest checks against measurements follow, for r²SCAN+rVV10. The polarisation by the tetragonal route, against spontaneous ones inferred from Y-doped HfO2 films: 12% off on 3 values (mark 20%). This met our marks. That polarisation, against √3 times the remanent one of (111) HfO2 films with Ce, Y or Zr: 2.1 times as large on 5 values (mark 20%); the changes are 46% off; 2 of 2 go the right way. This missed our marks. A remanent value counts only the part of a film that is polar and switches."], "members": [{"member": "Hf0.5Zr0.5O2"}, {"member": "HfO2"}, {"member": "ZrO2"}], "agreement": {"margin": 0.3, "all methods": {"on_each_member's_sign": {"agree": 3, "disagree": 0}, "on_each_pair's_order": {"disagree": 0, "too_close_to_tell": 2}}}}, {"quantity": "the polarisation that reverses across the cation planes, in μC/cm²", "methods_and_checks": ["DFT, from structures that the learned potential PET-MAD proposed. Each semilocal functional has its own relaxations, and any other method is a single point on those of r²SCAN+rVV10. A film is a bulk cell, strained from its own composition's stress-free polar phase. The nearest checks against measurements follow, for r²SCAN+rVV10. The polarisation by the tetragonal route, against spontaneous ones inferred from Y-doped HfO2 films: 12% off on 3 values (mark 20%). This met our marks. That polarisation, against √3 times the remanent one of (111) HfO2 films with Ce, Y or Zr: 2.1 times as large on 5 values (mark 20%); the changes are 46% off; 2 of 2 go the right way. This missed our marks. A remanent value counts only the part of a film that is polar and switches."], "members": [{"member": "Hf0.5Zr0.5O2"}, {"member": "HfO2"}, {"member": "ZrO2"}], "agreement": {"margin": 0.3, "all methods": {"on_each_member's_sign": {"agree": 3, "disagree": 0}, "on_each_pair's_order": {"agree": 2, "disagree": 0}}}}]}